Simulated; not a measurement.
{"formula": "Rb2ZrCl6", "space_group": "Fm-3m", "property": "Bader charges", "method": {"name": "r²SCAN+rVV10, with Bader's analysis of the density", "program": "our DFT code", "known_error": "In our tests on over 100 crystals, our DFT code's and VASP's mean charges of an element differed by 0.01 e in the median, and by about 0.3 e at most, in perchlorates, where our DFT code's match a calculation with all the electrons."}, "notes": ["A Bader charge is not an oxidation state: in a salt it's usually smaller, and in an alloy it also counts how the atoms share the space.", "Our own script averages the atoms' charges, and gives any maximum of the density on a bond between two like atoms of a non-metal or metalloid to those atoms.", "The remaining notes are on the crystal's structure and ground state.", "The gap of a halide in r²SCAN+rVV10 is typically 25 to 35% too narrow, by our tests."], "structure": {"cell": {"a": 10.053}, "sites": [["Rb", "8c", 0.25, 0.25, 0.25], ["Zr", "4a", 0, 0, 0], ["Cl", "24e", 0.2454, 0, 0]], "relaxed_in": "r²SCAN+rVV10", "starting_structure": "a measured one from the Crystallography Open Database"}, "values": {"mean_charges_e": {"Rb": 0.89, "Zr": 2.45, "Cl": -0.7}, "mean_basin_volumes_Å3": {"Rb": 27.7, "Zr": 11.4, "Cl": 31.2}}, "ground_state": {"method": "r²SCAN+rVV10", "program": "our DFT code", "energy_above_hull_meV_per_atom": 0, "magnetic_order": "none"}, "run_times": {"this_property": ["Our DFT code, r²SCAN+rVV10 single point with Bader charges (9 atoms, 6×6×6 k-mesh): 12 s on 4 vCPUs (AMD EPYC)."]}}